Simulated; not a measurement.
{"formula": "AgScSe2", "space_group": "P-42_1m", "property": "effective masses", "method": {"name": "r²SCAN without spin–orbit coupling or phonons, as the bare bands' conductivity masses, averaged over each edge's carriers at 300 K", "program": "The DFT code and BoltzTraP2 26.3.1"}, "notes": ["A carrier's mass is the harmonic mean over directions.", "The distance to the next band is the least at one k-point, among the states within 0.1 eV of the edge.", "The remaining notes are on the crystal's structure and ground state.", "r²SCAN puts Cu's and Ag's filled d levels too high, so such a compound's gap is typically 0.6 to 1.1 eV too narrow, and can close."], "caution": "Some of these results are doubtful; see the notes after them.", "structure": {"cell": {"a": 6.585, "c": 4.045}, "sites": [["Ag", "2a", 0, 0, 0], ["Sc", "2c", 0, 0.5, 0.2048], ["Se", "4e", 0.1983, 0.6983, 0.713]], "relaxed_in": "r²SCAN", "starting_structure": "a calculated one from the Alexandria database"}, "values": {"electron_mass_mₑ": 1.2, "electron_masses_by_direction_mₑ": {"in the ab plane": 2.0, "along c": 0.65}, "electron_density_of_states_mass_mₑ": 2.5, "effective_density_of_conduction_states_at_300_K_per_cm3": 9.7e+19, "conduction_bottom_at": "Γ", "distance_to_the_next_conduction_band_eV": 0.0, "hole_mass_mₑ": 0.51, "hole_masses_by_direction_mₑ": {"in the ab plane": 0.47, "along c": 0.6}, "hole_density_of_states_mass_mₑ": 0.5, "effective_density_of_valence_states_at_300_K_per_cm3": 8.9e+18, "valence_top_at": "Γ", "distance_to_the_next_valence_band_eV": 0.54}, "ground_state": {"method": "r²SCAN", "program": "dft", "energy_above_hull_meV_per_atom": 35, "magnetic_order": "none"}, "notes_on_the_results": {"notes": ["The gap of these bands, 0.80 eV, is well under HSE06's with spin–orbit coupling, 1.37, so their edges may be other states than the real ones, or have other shapes.", "The remaining notes are on the crystal's structure and ground state.", "Another structure of this formula, one from the Materials Project in space group P-3m1, lies 35 meV per atom below the crystal."], "on_the_method": {"known_error": "These bands' gap is far from HSE06's, which our tests don't cover, and a light band's mass can then be off by a factor of two or more."}}, "run_times": {"this_property": ["r²SCAN single point with band energies, 2 runs (8 atoms, 128 k-points): 11 s (bands at 1 k-point) and 12 s (bands at 42 k-points) on 4 vCPUs (Intel Xeon).", "r²SCAN single point with band energies, 5 runs (8 atoms, 128 k-points): from 8 s to 34 s (both of those: bands at 320 k-points) on 16 vCPUs, summing to 87 s.", "BoltzTraP2, band interpolation and Boltzmann transport (8 atoms, 3 bands, 720 irreducible k-points): 21 s on 4 vCPUs (AMD EPYC).", "Together these used 26 vCPU-minutes."]}}